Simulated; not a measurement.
{"material": "amorphous Ta₁O₁.₈₂N₀.₄₅ on Si", "family": "amorphous insulators on silicon, germanium and other cubic channels", "design": {"channel": "Si", "host": "Ta", "guest": null, "share": 0.1, "nitrogen": 0.2}, "what": "one periodic stack of amorphous Ta₁O₁.₈₂N₀.₄₅ and Si(001), with two interfaces", "formula": "Ta34N18O74Si88", "method": "A stack is periodic, with two abrupt interfaces on Si(001), and has no native oxide, interlayer, hydrogen or fixed charge. The insulator has just enough extra anions to take the electrons of the faces' cut bonds. The insulator was melted and quenched between the faces by the learned potential PET-MAD, with every mass set to 25 u, under restraints that keep the channel whole, its back bonds free of anions, the anions apart and the film unpolarised. Then r²SCAN relaxed it for up to about eight steps at one k-point, with the channel's inner planes held, and lined up the two sides by the potentials at their atoms. The insulator's edges are medians over 6 cells of the glass alone, which PET-MAD quenched and r²SCAN relaxed. They are from PBE0 with 1/ε∞ of exact exchange, in one snapshot of PET-MAD's zero-point and 300 K vibrations. The channel's edges are HSE06's at r²SCAN's lattice, with the valence edge raised as spin–orbit coupling raises r²SCAN's. The code is our DFT code, but for the channel's lattice and spin–orbit shift and the glass's ε∞, which are VASP's.", "check_against_measurements": {"summary": "This method failed its check, against internal photoemission from one group on 12 channels and photoemission from seven groups on silicon. Between channels, a change in the insulator's conduction edge over the channel's valence edge was 0.68 eV off (root mean square), where 0.5 was allowed and predicting no change gives 0.70. A change of insulator was 0.69 eV off for electrons, against 0.64, and 0.87 for holes, against 0.92. Without silica, both were about twice as far off as predicting no change. Against internal photoemission, the conduction edges of insulators other than silica lay 0.5 eV too low on silicon, on average, and 0.5 eV too high on germanium. Barriers for holes were 0.7 eV too high on average, and Al₂O₃'s and HfO₂'s on silicon 0.9 to 2.3 eV too high. Nine of the alloy channels weren't compared, SiGe among them. The channel's gap, which the barrier for electrons subtracts, is unchecked, as are the density, the permittivity and the bonds.", "properties": {}}, "caveats": ["The potential feels no long-range field, and it sets where the ions near the interface end up, and so the interface's dipole. Melting eight pairs again in r²SCAN moved their mean barriers by up to 0.7 eV, and the standard errors leave that out.", "A stack has a gap if r²SCAN gives it over 0.3 eV at its one k-point. The others are averaged in, and the mean is unsound if they are the majority.", "By our own rule, a cell is partly crystallised if its cations' strongest Bragg peak is over half a perfect crystal's. Glassy ones have 0.15 to 0.4 of it, and some lie between.", "The hybrid's gaps of these glasses can miss those of real films by about 2 eV either way. Silica's is 9.9 eV against a measured 8.9 (Afanas'ev and Stesmans, 2000)."], "against_photoemission": "This very pair wasn't compared. In the check's Ta₂O₅ on Si, the barrier for holes is 0.53 eV above one group's measured value. Nitrogen moves the valence edge, and this design may miss by another amount.", "this_stack": {"electron_barrier_ev": -0.09, "hole_barrier_ev": 3.148, "r2scan_gap_at_one_k_point_ev": 0.053}, "mean_of_all_stacks": {"electron_barrier_ev": 0.423, "hole_barrier_ev": 2.636, "percent_with_a_gap": 70.0}, "partly_crystallised": false, "strongest_bragg_peak_of_the_cations": 0.331, "mean_atom_of_the_channel_faces": {"bonds_to_insulator_anions": 2.062, "bonds_to_insulator_cations": 0.0, "bonds_along_the_face": 0.0, "share_with_under_four_bonds": 0.0}, "largest_force_left_ev_angstrom": 0.237, "quench_ps": 13.8, "structure_from_learned_potential": {"lattice_angstrom": [[10.88, 0.0, 0.0], [0.0, 10.88, 0.0], [0.0, 0.0, 31.349]], "sites_fractional": [["Si", 0.0157, 0.0128, 0.4296], ["Si", 0.2175, 0.2222, 0.4347], ["Si", 0.9621, 0.4905, 0.435], ["Si", 0.2529, 0.7904, 0.4385], ["Si", 0.4689, 0.9748, 0.4368], ["Si", 0.7744, 0.2651, 0.4361], ["Si", 0.5073, 0.5277, 0.4364], ["Si", 0.7198, 0.7235, 0.4293], ["Si", 0.1188, 0.3809, 0.3949], ["Si", 0.3711, 0.1232, 0.3925], ["Si", 0.1255, 0.8773, 0.386], ["Si", 0.3598, 0.6336, 0.3949], ["Si", 0.6179, 0.373, 0.3956], ["Si", 0.8705, 0.1239, 0.3898], ["Si", 0.6139, 0.8756, 0.3911], ["Si", 0.8631, 0.6196, 0.3861], ["Si", 0.9999, 0.2519, 0.3482], ["Si", 0.2518, 0.0024, 0.3457], ["Si", 0.9969, 0.7473, 0.3466], ["Si", 0.2474, 0.5, 0.3498], ["Si", 0.4975, 0.2493, 0.3495], ["Si", 0.7453, 0.9969, 0.3479], ["Si", 0.4927, 0.7469, 0.3482], ["Si", 0.7404, 0.4906, 0.3463], ["Si", 0.125, 0.125, 0.3037], ["Si", 0.375, 0.375, 0.3037], ["Si", 0.125, 0.625, 0.3037], ["Si", 0.375, 0.875, 0.3037], ["Si", 0.625, 0.125, 0.3037], ["Si", 0.875, 0.375, 0.3037], ["Si", 0.625, 0.625, 0.3037], ["Si", 0.875, 0.875, 0.3037], ["Si", 0.0, 0.0, 0.2603], ["Si", 0.25, 0.25, 0.2603], ["Si", 0.0, 0.5, 0.2603], ["Si", 0.25, 0.75, 0.2603], ["Si", 0.5, 0.0, 0.2603], ["Si", 0.75, 0.25, 0.2603], ["Si", 0.5, 0.5, 0.2603], ["Si", 0.75, 0.75, 0.2603], ["Si", 0.125, 0.375, 0.2169], ["Si", 0.375, 0.125, 0.2169], ["Si", 0.125, 0.875, 0.2169], ["Si", 0.375, 0.625, 0.2169], ["Si", 0.625, 0.375, 0.2169], ["Si", 0.875, 0.125, 0.2169], ["Si", 0.625, 0.875, 0.2169], ["Si", 0.875, 0.625, 0.2169], ["Si", 0.0, 0.25, 0.1735], ["Si", 0.25, 0.0, 0.1735], ["Si", 0.0, 0.75, 0.1735], ["Si", 0.25, 0.5, 0.1735], ["Si", 0.5, 0.25, 0.1735], ["Si", 0.75, 0.0, 0.1735], ["Si", 0.5, 0.75, 0.1735], ["Si", 0.75, 0.5, 0.1735], ["Si", 0.125, 0.125, 0.1301], ["Si", 0.375, 0.375, 0.1301], ["Si", 0.125, 0.625, 0.1301], ["Si", 0.375, 0.875, 0.1301], ["Si", 0.625, 0.125, 0.1301], ["Si", 0.875, 0.375, 0.1301], ["Si", 0.625, 0.625, 0.1301], ["Si", 0.875, 0.875, 0.1301], ["Si", 0.0023, 0.9969, 0.0893], ["Si", 0.2514, 0.2489, 0.0838], ["Si", 0.0025, 0.4973, 0.085], ["Si", 0.2496, 0.7488, 0.0862], ["Si", 0.4966, 0.004, 0.0844], ["Si", 0.7491, 0.2518, 0.0866], ["Si", 0.5067, 0.4939, 0.0885], ["Si", 0.7481, 0.7526, 0.0885], ["Si", 0.1207, 0.3671, 0.0386], ["Si", 0.3784, 0.1275, 0.0361], ["Si", 0.1186, 0.8728, 0.0441], ["Si", 0.3799, 0.6175, 0.0469], ["Si", 0.6189, 0.3674, 0.0429], ["Si", 0.8799, 0.1214, 0.0476], ["Si", 0.6232, 0.8745, 0.044], ["Si", 0.8729, 0.6293, 0.0462], ["Si", 0.0055, 0.2168, 0.9967], ["Si", 0.217, 0.0167, 0.0002], ["Si", 0.9694, 0.7724, 0.0007], ["Si", 0.283, 0.4712, 0.0036], ["Si", 0.4617, 0.2514, 0.9767], ["Si", 0.7722, 0.9818, 0.005], ["Si", 0.5212, 0.7232, 0.004], ["Si", 0.7272, 0.5221, 0.006], ["O", 0.4688, 0.7388, 0.8729], ["O", 0.1256, 0.4157, 0.5303], ["Ta", 0.7521, 0.207, 0.9352], ["O", 0.4372, 0.4181, 0.6558], ["Ta", 0.1273, 0.6196, 0.9243], ["N", 0.8734, 0.4424, 0.5681], ["N", 0.2381, 0.872, 0.6241], ["Ta", 0.6143, 0.1402, 0.5195], ["O", 0.0424, 0.6724, 0.6635], ["N", 0.5319, 0.0285, 0.5636], ["O", 0.7518, 0.3632, 0.633], ["N", 0.9775, 0.5772, 0.4804], ["O", 0.0663, 0.4036, 0.6605], ["Ta", 0.658, 0.3063, 0.843], ["O", 0.0857, 0.587, 0.7354], ["Ta", 0.3968, 0.149, 0.8744], ["O", 0.4626, 0.7757, 0.9591], ["O", 0.313, 0.345, 0.7986], ["N", 0.9431, 0.7605, 0.7741], ["Ta", 0.4226, 0.4268, 0.7647], ["O", 0.9736, 0.9404, 0.4723], ["Ta", 0.8515, 0.5234, 0.9054], ["N", 0.7558, 0.3988, 0.8796], ["O", 0.0218, 0.2223, 0.5606], ["O", 0.8044, 0.4903, 0.9622], ["N", 0.9396, 0.1847, 0.6437], ["O", 0.8497, 0.5123, 0.7705], ["Ta", 0.6877, 0.5609, 0.77], ["O", 0.546, 0.0487, 0.4747], ["O", 0.4483, 0.484, 0.483], ["O", 0.8736, 0.3729, 0.4477], ["O", 0.8207, 0.0129, 0.8019], ["O", 0.9595, 0.2612, 0.729], ["O", 0.2563, 0.2542, 0.4841], ["Ta", 0.804, 0.8683, 0.759], ["O", 0.5828, 0.4139, 0.7962], ["O", 0.4984, 0.2933, 0.8671], ["N", 0.2419, 0.7274, 0.89], ["O", 0.6406, 0.9136, 0.8896], ["O", 0.7042, 0.7187, 0.7479], ["Ta", 0.1965, 0.2372, 0.5407], ["O", 0.2432, 0.1827, 0.8515], ["Ta", 0.1028, 0.2403, 0.6884], ["Ta", 0.1543, 0.2634, 0.8026], ["O", 0.4657, 0.2773, 0.7331], ["O", 0.6009, 0.4719, 0.5636], ["O", 0.3811, 0.3771, 0.981], ["Ta", 0.1785, 0.5182, 0.6872], ["N", 0.2481, 0.0754, 0.5551], ["O", 0.8006, 0.7709, 0.4691], ["N", 0.9454, 0.7465, 0.546], ["Ta", 0.8815, 0.1689, 0.7713], ["O", 0.3792, 0.974, 0.8828], ["Ta", 0.3544, 0.96, 0.5787], ["Ta", 0.4715, 0.875, 0.7415], ["O", 0.1765, 0.8443, 0.7163], ["Ta", 0.3512, 0.8405, 0.9192], ["O", 0.6232, 0.6215, 0.9895], ["Ta", 0.0028, 0.5858, 0.7989], ["O", 0.1671, 0.1839, 0.7518], ["O", 0.8682, 0.8779, 0.9876], ["Ta", 0.2394, 0.9753, 0.6739], ["O", 0.2375, 0.5541, 0.9628], ["Ta", 0.6767, 0.0147, 0.8425], ["O", 0.5192, 0.2739, 0.523], ["O", 0.3915, 0.8202, 0.7923], ["O", 0.731, 0.0019, 0.6465], ["Ta", 0.4435, 0.4383, 0.5409], ["Ta", 0.97, 0.7655, 0.4876], ["Ta", 0.9662, 0.7406, 0.607], ["O", 0.5276, 0.2039, 0.6445], ["Ta", 0.7271, 0.5053, 0.6043], ["N", 0.2534, 0.154, 0.66], ["O", 0.2604, 0.9319, 0.9586], ["N", 0.023, 0.7143, 0.9543], ["O", 0.9259, 0.6023, 0.8505], ["O", 0.0251, 0.4834, 0.9097], ["O", 0.3681, 0.5735, 0.5664], ["O", 0.3427, 0.5479, 0.7283], ["N", 0.3654, 0.8791, 0.4552], ["O", 0.1174, 0.1194, 0.983], ["O", 0.3243, 0.3282, 0.5672], ["Ta", 0.9007, 0.0243, 0.6643], ["O", 0.3466, 0.8058, 0.5535], ["O", 0.7419, 0.2006, 0.4819], ["O", 0.371, 0.9928, 0.7179], ["N", 0.109, 0.6323, 0.5839], ["O", 0.4476, 0.9713, 0.6386], ["O", 0.1619, 0.6643, 0.8119], ["O", 0.7401, 0.1697, 0.5712], ["O", 0.885, 0.8423, 0.6999], ["O", 0.9571, 0.9093, 0.622], ["O", 0.6533, 0.6155, 0.8258], ["O", 0.7111, 0.8375, 0.8199], ["O", 0.9971, 0.1831, 0.8156], ["O", 0.6186, 0.6243, 0.4479], ["Ta", 0.2658, 0.695, 0.5961], ["O", 0.5965, 0.598, 0.6376], ["Ta", 0.3224, 0.6987, 0.8299], ["N", 0.2976, 0.6163, 0.6519], ["O", 0.5696, 0.5186, 0.7258], ["O", 0.1085, 0.1227, 0.4445], ["O", 0.4803, 0.754, 0.7013], ["O", 0.7225, 0.0563, 0.9626], ["Ta", 0.643, 0.7443, 0.8667], ["Ta", 0.8771, 0.2641, 0.5913], ["Ta", 0.0099, 0.5306, 0.54], ["O", 0.0753, 0.4206, 0.8031], ["O", 0.5234, 0.0849, 0.8295], ["O", 0.3976, 0.1789, 0.9335], ["N", 0.9059, 0.2444, 0.956], ["O", 0.3982, 0.5613, 0.812], ["N", 0.733, 0.1541, 0.8739], ["N", 0.2411, 0.3571, 0.7047], ["Ta", 0.5851, 0.0605, 0.6207], ["O", 0.6015, 0.2767, 0.9573], ["O", 0.7454, 0.2519, 0.7905], ["O", 0.8479, 0.0413, 0.7272], ["O", 0.8241, 0.6512, 0.6183], ["Ta", 0.3889, 0.2686, 0.6792], ["Ta", 0.4665, 0.5851, 0.6757], ["Ta", 0.0323, 0.7565, 0.7177], ["O", 0.7457, 0.6697, 0.9059], ["O", 0.0729, 0.0369, 0.6887], ["O", 0.1472, 0.756, 0.474], ["O", 0.6241, 0.9431, 0.7497]]}, "structure_after_r2scan": {"lattice_angstrom": [[10.88, 0.0, 0.0], [0.0, 10.88, 0.0], [0.0, 0.0, 31.349]], "sites_fractional": [["Si", 0.0181, 0.0187, 0.4291], ["Si", 0.2209, 0.2248, 0.4333], ["Si", 0.9668, 0.4943, 0.4348], ["Si", 0.2572, 0.7935, 0.4375], ["Si", 0.4706, 0.9803, 0.4344], ["Si", 0.7812, 0.2699, 0.4353], ["Si", 0.514, 0.5319, 0.4351], ["Si", 0.7256, 0.7263, 0.4292], ["Si", 0.1221, 0.3844, 0.3949], ["Si", 0.3716, 0.1267, 0.391], ["Si", 0.1257, 0.8802, 0.3861], ["Si", 0.3633, 0.6355, 0.3951], ["Si", 0.6208, 0.3739, 0.396], ["Si", 0.873, 0.1274, 0.3893], ["Si", 0.6189, 0.8786, 0.3916], ["Si", 0.8662, 0.6221, 0.386], ["Si", 0.0027, 0.2543, 0.348], ["Si", 0.2523, 0.0035, 0.3452], ["Si", 0.9989, 0.7493, 0.3464], ["Si", 0.2505, 0.5025, 0.3494], ["Si", 0.5, 0.2514, 0.3488], ["Si", 0.7475, 0.999, 0.3476], ["Si", 0.496, 0.7495, 0.3484], ["Si", 0.7424, 0.4921, 0.3465], ["Si", 0.125, 0.125, 0.3037], ["Si", 0.375, 0.375, 0.3037], ["Si", 0.125, 0.625, 0.3037], ["Si", 0.375, 0.875, 0.3037], ["Si", 0.625, 0.125, 0.3037], ["Si", 0.875, 0.375, 0.3037], ["Si", 0.625, 0.625, 0.3037], ["Si", 0.875, 0.875, 0.3037], ["Si", 0.0, 0.0, 0.2603], ["Si", 0.25, 0.25, 0.2603], ["Si", 0.0, 0.5, 0.2603], ["Si", 0.25, 0.75, 0.2603], ["Si", 0.5, 0.0, 0.2603], ["Si", 0.75, 0.25, 0.2603], ["Si", 0.5, 0.5, 0.2603], ["Si", 0.75, 0.75, 0.2603], ["Si", 0.125, 0.375, 0.2169], ["Si", 0.375, 0.125, 0.2169], ["Si", 0.125, 0.875, 0.2169], ["Si", 0.375, 0.625, 0.2169], ["Si", 0.625, 0.375, 0.2169], ["Si", 0.875, 0.125, 0.2169], ["Si", 0.625, 0.875, 0.2169], ["Si", 0.875, 0.625, 0.2169], ["Si", 0.0, 0.25, 0.1735], ["Si", 0.25, 0.0, 0.1735], ["Si", 0.0, 0.75, 0.1735], ["Si", 0.25, 0.5, 0.1735], ["Si", 0.5, 0.25, 0.1735], ["Si", 0.75, 0.0, 0.1735], ["Si", 0.5, 0.75, 0.1735], ["Si", 0.75, 0.5, 0.1735], ["Si", 0.125, 0.125, 0.1301], ["Si", 0.375, 0.375, 0.1301], ["Si", 0.125, 0.625, 0.1301], ["Si", 0.375, 0.875, 0.1301], ["Si", 0.625, 0.125, 0.1301], ["Si", 0.875, 0.375, 0.1301], ["Si", 0.625, 0.625, 0.1301], ["Si", 0.875, 0.875, 0.1301], ["Si", 0.0033, 0.9948, 0.0889], ["Si", 0.2531, 0.2473, 0.0831], ["Si", 0.0052, 0.4951, 0.0848], ["Si", 0.2508, 0.7477, 0.0861], ["Si", 0.4974, 0.0031, 0.0845], ["Si", 0.749, 0.2507, 0.0861], ["Si", 0.505, 0.4949, 0.0876], ["Si", 0.7512, 0.7498, 0.0885], ["Si", 0.1243, 0.3675, 0.0369], ["Si", 0.3794, 0.1242, 0.0352], ["Si", 0.1203, 0.8687, 0.0432], ["Si", 0.3781, 0.6186, 0.0448], ["Si", 0.6157, 0.364, 0.0411], ["Si", 0.8801, 0.1197, 0.0471], ["Si", 0.6262, 0.8731, 0.0448], ["Si", 0.8747, 0.6246, 0.0455], ["Si", 0.0089, 0.2141, 0.9969], ["Si", 0.2182, 0.0141, 0.0003], ["Si", 0.9737, 0.7648, 0.0], ["Si", 0.2852, 0.4727, 0.9998], ["Si", 0.4833, 0.2622, 0.9831], ["Si", 0.7778, 0.9737, 0.0054], ["Si", 0.5248, 0.7241, 0.0042], ["Si", 0.7257, 0.5205, 0.0063], ["O", 0.4886, 0.7499, 0.873], ["O", 0.1451, 0.4274, 0.5287], ["Ta", 0.7587, 0.1919, 0.9349], ["O", 0.4727, 0.4397, 0.6555], ["Ta", 0.1282, 0.6184, 0.9187], ["N", 0.8958, 0.4528, 0.5665], ["N", 0.2682, 0.8849, 0.6253], ["Ta", 0.6234, 0.1438, 0.5161], ["O", 0.0794, 0.6876, 0.6637], ["N", 0.5556, 0.0301, 0.5618], ["O", 0.7709, 0.3759, 0.6306], ["N", 0.9872, 0.5832, 0.48], ["O", 0.115, 0.4115, 0.6647], ["Ta", 0.675, 0.3195, 0.8409], ["O", 0.1116, 0.5987, 0.7358], ["Ta", 0.4163, 0.1601, 0.8774], ["O", 0.4722, 0.7845, 0.9593], ["O", 0.347, 0.3422, 0.7969], ["N", 0.9741, 0.7734, 0.7761], ["Ta", 0.4394, 0.4356, 0.761], ["O", 0.9763, 0.9469, 0.4723], ["Ta", 0.8659, 0.5275, 0.909], ["N", 0.7735, 0.4261, 0.8715], ["O", 0.0373, 0.2315, 0.5582], ["O", 0.801, 0.4854, 0.9614], ["N", 0.9441, 0.1922, 0.6398], ["O", 0.8753, 0.5352, 0.7783], ["Ta", 0.7098, 0.5756, 0.7718], ["O", 0.5443, 0.0602, 0.4724], ["O", 0.4561, 0.4897, 0.4824], ["O", 0.8772, 0.379, 0.4487], ["O", 0.8546, 0.0255, 0.8014], ["O", 0.9865, 0.2677, 0.7265], ["O", 0.2667, 0.2556, 0.4827], ["Ta", 0.8368, 0.8798, 0.7605], ["O", 0.6037, 0.4263, 0.7938], ["O", 0.5187, 0.3037, 0.8673], ["N", 0.2578, 0.7288, 0.8888], ["O", 0.6511, 0.9312, 0.8854], ["O", 0.7345, 0.734, 0.7487], ["Ta", 0.213, 0.2501, 0.5396], ["O", 0.2593, 0.2048, 0.8567], ["Ta", 0.1506, 0.2568, 0.6953], ["Ta", 0.1798, 0.2802, 0.8076], ["O", 0.5113, 0.2913, 0.7304], ["O", 0.6232, 0.4851, 0.5621], ["O", 0.3882, 0.3802, 0.9794], ["Ta", 0.2173, 0.5384, 0.6897], ["N", 0.2717, 0.093, 0.5572], ["O", 0.8076, 0.7709, 0.4697], ["N", 0.9631, 0.7476, 0.5469], ["Ta", 0.9042, 0.1812, 0.77], ["O", 0.3905, 0.9827, 0.8831], ["Ta", 0.3787, 0.9735, 0.5779], ["Ta", 0.5022, 0.8923, 0.7444], ["O", 0.2058, 0.8648, 0.7163], ["Ta", 0.3609, 0.8471, 0.9188], ["O", 0.6252, 0.6219, 0.9884], ["Ta", 0.0338, 0.6075, 0.8024], ["O", 0.1947, 0.2017, 0.7546], ["O", 0.8734, 0.8711, 0.9868], ["Ta", 0.2732, 0.9913, 0.6742], ["O", 0.2385, 0.5494, 0.9572], ["Ta", 0.6933, 0.0263, 0.8369], ["O", 0.5368, 0.2831, 0.5221], ["O", 0.4178, 0.8271, 0.7916], ["O", 0.7537, 0.0041, 0.6469], ["Ta", 0.4649, 0.448, 0.5401], ["Ta", 0.977, 0.7741, 0.4878], ["Ta", 0.9933, 0.7489, 0.6085], ["O", 0.5627, 0.2198, 0.6406], ["Ta", 0.753, 0.5176, 0.6019], ["N", 0.2909, 0.1749, 0.663], ["O", 0.262, 0.9315, 0.9577], ["N", 0.0232, 0.7029, 0.9524], ["O", 0.9877, 0.6269, 0.8587], ["O", 0.0307, 0.4692, 0.9124], ["O", 0.3933, 0.5874, 0.566], ["O", 0.3684, 0.5749, 0.728], ["N", 0.3682, 0.8847, 0.4538], ["O", 0.1184, 0.1153, 0.9824], ["O", 0.3423, 0.3432, 0.5659], ["Ta", 0.9258, 0.0356, 0.6636], ["O", 0.3601, 0.8217, 0.5518], ["O", 0.757, 0.1991, 0.4813], ["O", 0.4033, 0.0083, 0.7194], ["N", 0.1348, 0.642, 0.5838], ["O", 0.4707, 0.9956, 0.6368], ["O", 0.1914, 0.6886, 0.8081], ["O", 0.7501, 0.173, 0.5713], ["O", 0.9169, 0.8508, 0.7008], ["O", 0.982, 0.9183, 0.6216], ["O", 0.6565, 0.6387, 0.8235], ["O", 0.7539, 0.8464, 0.8233], ["O", 0.0207, 0.2018, 0.8136], ["O", 0.6239, 0.6281, 0.4479], ["Ta", 0.2921, 0.706, 0.5949], ["O", 0.6237, 0.6214, 0.6349], ["Ta", 0.3506, 0.7062, 0.8304], ["N", 0.331, 0.6354, 0.6517], ["O", 0.594, 0.5395, 0.7254], ["O", 0.113, 0.1259, 0.4447], ["O", 0.5175, 0.7775, 0.7016], ["O", 0.7266, 0.0418, 0.9614], ["Ta", 0.6659, 0.7606, 0.8675], ["Ta", 0.8907, 0.2699, 0.5886], ["Ta", 0.0307, 0.5436, 0.5389], ["O", 0.1118, 0.44, 0.8077], ["O", 0.5359, 0.0958, 0.8294], ["O", 0.4212, 0.185, 0.9354], ["N", 0.9086, 0.2393, 0.9558], ["O", 0.4127, 0.5636, 0.811], ["N", 0.7468, 0.164, 0.8709], ["N", 0.2904, 0.3767, 0.7103], ["Ta", 0.6184, 0.0733, 0.6177], ["O", 0.6188, 0.2763, 0.9561], ["O", 0.7637, 0.2587, 0.788], ["O", 0.8733, 0.0507, 0.7261], ["O", 0.8559, 0.6559, 0.622], ["Ta", 0.434, 0.2865, 0.6775], ["Ta", 0.5017, 0.6107, 0.6753], ["Ta", 0.0647, 0.7704, 0.7186], ["O", 0.7716, 0.6816, 0.9043], ["O", 0.1044, 0.0575, 0.6851], ["O", 0.153, 0.7615, 0.4743], ["O", 0.6496, 0.9626, 0.7625]]}, "definitions": "The barrier for holes is the channel's valence edge less the insulator's, and that for electrons is the insulator's conduction edge less the channel's. By our own rule, the glass's valence edge passes over one filled level for every 20 anions, which in oxides usually puts it 0.2 to 0.7 eV under the highest, and with nitrogen can put it further. Its conduction edge passes over up to as many empty levels that are spread over fewer than ten atoms.", "run_times": ["r²SCAN and HSE06 on the channel's crystal in our DFT code (8 atoms): 26 s on 16 vCPUs (Intel Xeon).", "melt, quench and vibrations of the glass with PET-MAD, 6 runs (98 atoms): 875 to 1,927 s each on 4 vCPUs (AMD EPYC, Intel Xeon).", "r²SCAN relaxation of the glass in our DFT code, 6 runs (98 atoms): 231 to 606 s each on 16 vCPUs (AMD EPYC, Intel Xeon).", "levels of the glass in our DFT code, once with HSE06 and twice with dielectric-dependent PBE0, 6 runs (98 atoms): 158 to 317 s each on 16 vCPUs (AMD EPYC).", "melt and quench of the insulator on the channel with PET-MAD, 10 runs (214 atoms): 922 to 1,298 s each on 16 vCPUs (AMD EPYC).", "r²SCAN relaxation of the stack in our DFT code, 10 runs (214 atoms): 114 to 263 s each on 16 vCPUs (AMD EPYC, Intel Xeon)."]}